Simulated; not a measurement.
{"formula": "TaNbCu2Al2", "space_group": "Amm2", "property": "electric field gradients and quadrupole couplings", "method": {"name": "r²SCAN", "program": "dft", "known_error": "In our tests on 74 crystals, 83 quadrupole couplings of various elements lay typically 10% from the measured ones, and within 25% four times in five, though small ones can be far off."}, "notes": ["The gradients are for atoms at rest. Vzz is the tensor's principal value of largest size. A coupling is the size of eQVzz/h, for the isotope's tabulated quadrupole moment Q (Stone, IAEA, INDC(NDS)-0833, 2021). A site's number counts its element's sites in the structure's order.", "Spin–orbit coupling is left out, which can move the gradients at and beside Ta. In our tests it moved some heavy elements' by next to nothing, and Bi's in Bi₂Se₃ by over half.", "At Ta, Nb, Al1 and Al2, a coarser mesh of k-points may change the gradient by up to a quarter, or by 0.04 × 10²¹ V/m² where it is small."], "structure": {"cell": {"a": 8.035, "b": 5.048, "c": 8.544}, "sites": [["Ta", "4c", 0.3115, 0, 0], ["Nb", "4c", 0.1831, 0, 0.3268], ["Cu", "2a", 0, 0, 0.8348], ["Cu", "2b", 0.5, 0, 0.5029], ["Cu", "4d", 0, 0.2391, 0.0747], ["Al", "4c", 0.2368, 0, 0.6587], ["Al", "4e", 0.5, 0.2419, 0.2578]], "relaxed_in": "r²SCAN", "starting_structure": "a calculated one, made by putting other elements into a structure from the Materials Project or the Crystallography Open Database and relaxing it with the learned potential PET-OMat"}, "values": {"sites": {"Ta": {"Vzz_1e21_V_per_m2": -6.48, "asymmetry": 0.34, "isotope": "181Ta", "quadrupole_coupling_size_MHz": 496, "highest_NQR_line_MHz": 105}, "Nb": {"Vzz_1e21_V_per_m2": -1.61, "asymmetry": 0.35, "isotope": "93Nb", "quadrupole_coupling_size_MHz": 12.5, "highest_NQR_line_MHz": 2.05}, "Cu1": {"Vzz_1e21_V_per_m2": -2.61, "asymmetry": 0.05, "Vzz_axis": "along b", "isotope": "63Cu", "quadrupole_coupling_size_MHz": 13.9, "highest_NQR_line_MHz": 6.94}, "Cu2": {"Vzz_1e21_V_per_m2": 3.46, "asymmetry": 0.39, "Vzz_axis": "along c", "isotope": "63Cu", "quadrupole_coupling_size_MHz": 18.4, "highest_NQR_line_MHz": 9.45}, "Cu3": {"Vzz_1e21_V_per_m2": -2.42, "asymmetry": 0.3, "Vzz_axis": "at 53° to its shortest bond (to Cu)", "isotope": "63Cu", "quadrupole_coupling_size_MHz": 12.9, "highest_NQR_line_MHz": 6.53}, "Al1": {"Vzz_1e21_V_per_m2": 1.15, "asymmetry": 0.14, "isotope": "27Al", "quadrupole_coupling_size_MHz": 4.07, "highest_NQR_line_MHz": 1.22}, "Al2": {"Vzz_1e21_V_per_m2": 0.94, "asymmetry": 0.12, "isotope": "27Al", "quadrupole_coupling_size_MHz": 3.35, "highest_NQR_line_MHz": 1.0}}}, "ground_state": {"method": "r²SCAN", "program": "dft", "energy_above_hull_meV_per_atom": 37, "magnetic_order": "none"}, "notes_on_the_results": {"notes": ["By Löwdin's projections, Cu1's d orbitals hold 9.67 electrons, and dxy + dx²−y² − (dxz + dyz)/2 − dz² is 0.00, with z along the axis of Vzz; Cu2's d orbitals hold 9.65 electrons, and dxy + dx²−y² − (dxz + dyz)/2 − dz² is +0.01, with z along the axis of Vzz; Cu3's d orbitals hold 9.66 electrons, and dxy + dx²−y² − (dxz + dyz)/2 − dz² is 0.00, with z along the axis of Vzz. These counts move charge from anions to cations, so they compare only between sites with like neighbours, and to about 0.03 electron. A positive imbalance makes Vzz more positive, but uneven p orbitals, which aren't counted, often outweigh it."]}, "run_times": {"this_property": ["r²SCAN single point with electric field gradients (12 atoms, 1,080 k-points): 30 s on 16 vCPUs (AMD EPYC).", "r²SCAN single point with electric field gradients (12 atoms, 480 k-points): 49 s on 4 vCPUs (AMD EPYC).", "r²SCAN single point (12 atoms, 480 k-points): 70 s on 4 vCPUs (AMD EPYC).", "Together these used 16 vCPU-minutes."]}}